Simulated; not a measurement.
{"formula": "Er3Au3Sb4", "space_group": "I-43d", "property": "refractive index and optical absorption", "method": {"name": "r²SCAN by independent particles, moved to HSE06's gap, without excitons, local fields, phonons or spin–orbit coupling", "program": "our DFT code", "known_error": "We have no test with 4f electrons held in the core, and in our tests on 54 other crystals with direct gaps over 1.2 eV, it missed the refractive index measured below the gap by 3% on average."}, "notes": ["If p, d or f levels of Au and Sb form a band edge, spin–orbit coupling mixes them, which can brighten a weak or forbidden transition, though not one that parity forbids. The 4f electrons of Er are held in the core, so every transition from or to them is missing, and the real crystal can absorb light below these onsets.", "The onsets share the error of HSE06's gap. In our tests on six semiconductors with 4f electrons in the core, HSE06's gap was narrower than the measured one, mostly an edge of absorption, by 0.35 eV on average and by up to 0.6.", "The remaining notes are on the crystal's structure and ground state.", "Er is calculated as trivalent, with its 4f electrons held in the core, so their moment and levels are left out. Its PAW file is pslibrary's, regenerated with an added f projector that was set by agreement with VASP.", "With spin–orbit coupling a gap in r²SCAN is usually too narrow, so it needn't be nearer the real one than the gap without.", "The ground state's values with spin–orbit coupling are our DFT code's without it, plus the changes that VASP finds in r²SCAN, since our DFT code can't add it with our PAW files that hold 4f electrons in the core."], "caution": "Some of these results are doubtful; see the notes after them.", "values": {"refractive_index_at_long_wavelengths": 4.6, "electronic_permittivity": 21.2, "refractive_index_at_589_nm": 5.42, "abbe_number": null, "onset_of_direct_absorption_at_1_per_μm_eV": 1.28, "onset_above_band_gap_eV": 0.31, "onset_of_direct_absorption_at_10_per_μm_eV": 1.62, "direct_absorption_at_589_nm_per_μm": 74, "efficiency_of_an_ideal_solar_cell_0.5_μm_thick_by_direct_absorption_percent": 23.2}, "structure": {"cell": {"a": 9.832}, "sites": [["Er", "12a", 0.375, 0, 0.25], ["Au", "12b", 0.875, 0, 0.25], ["Sb", "16c", 0.0881, 0.0881, 0.0881]], "relaxed_in": "r²SCAN", "starting_structure": "a calculated one from the Materials Project"}, "ground_state": {"method": "r²SCAN", "program": "our DFT code", "energy_above_hull_meV_per_atom": 0, "magnetic_order_without_4f_moments": "none"}, "notes_on_the_results": {"notes": ["Every transition is moved up by 0.22 eV, which makes the least direct gap 1.16 eV, as in HSE06. The band gap in HSE06 is 0.97 eV, and without phonons nothing is absorbed between the two.", "The transition across r²SCAN's least direct gap, at Γ, is weak: its Kane energy 2|p|²/m is 0.05 eV, as a mean over polarisations. Several states lie at each end, and the Kane energy is summed over those at one end. The first transition at that point whose mean Kane energy is 1 eV or more lies 0.52 eV higher.", "Up to 8 eV, the mean ε₂, smoothed by 0.1 eV, has a peak of 35 at 2.0 eV.", "Light of 589 nm lies above the direct gap, so the index there is the real part of a complex one, which we haven't tested and which can change fast with the wavelength. The index doesn't rise from 656 nm to 486, where it is 6.41 and 4.67, so it has no Abbe number.", "Sunlight (AM1.5G) offers 50.1 mA/cm² above the band gap of 0.97 eV, of which a film 500 nm thick on a mirror, with no reflection at its front, absorbs 37.5 by direct transitions. With only the radiative loss of a perfect absorber with that gap, a film's efficiency would be 23.2%.", "Spin–orbit coupling, which is left out, narrows the least direct gap by an estimated 0.13 eV, and may move the onsets by as much.", "The remaining notes are on the crystal's structure and ground state.", "The ground state's band edges weren't searched for again with spin–orbit coupling, so its gap with that may be too wide.", "Without spin–orbit coupling, a narrow gap in r²SCAN of a compound of Sb, Te, Hg or Tl can be too wide as well as too narrow."]}, "run_times": {"this_property": ["Our DFT code, HSE06 single point with band energies (20 atoms, 32 k-points, bands at 1 k-point): 3.2 min on 16 vCPUs (AMD EPYC).", "Our DFT code, r²SCAN single point with independent-particle optics (20 atoms, 4×4×4 k-mesh, 268 bands, k·p interpolation between the k-points): 2.3 min on 4 vCPUs (AMD EPYC).", "Our DFT code, r²SCAN single point with independent-particle optics (20 atoms, 4×4×4 k-mesh, 1 k-point for the optics, 60 empty bands): 49 s on 4 vCPUs (AMD EPYC).", "Together these used 64 vCPU-minutes."]}}